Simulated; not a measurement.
{"formula": "CuCd2(AsO4)2", "space_group": "P-1", "property": "orbital make-up of the electronic states", "method": {"name": "r²SCAN+U (U = 3 eV on Cu), with Löwdin's projections of the states", "program": "our DFT code", "known_error": "In our tests on eleven compounds of Cr to Ni, VASP's U, which acts on other orbitals than our DFT code's, gave the d states 1 to 9 points more of the valence edge, in one made the lowest empty state another band's, and moved the d states' centre up by up to 0.4 eV and the anion's p down by up to 0.6 in the five where those were compared, while another choice of orbitals often changes a share by 10 to 60% of itself."}, "notes": ["Our DFT code projects the states on free atoms' orbitals, made orthogonal by Löwdin's method, and our own script averages over energy, so counts and shares are approximate.", "A shell's centre is the mean energy of the middle 80% of its filled states, over all its element's atoms, and its marks are the means around their 10% and 90% points. Its count includes its share of the bonds, so a formally empty shell has one too.", "What a shell has below the lowest energy that is counted, as in the 2s bands of N, O and F, is left out, so its count can be short.", "In our tests against measurement (in arXiv:1505.05245 and arXiv:2007.11150), r²SCAN put the d states of Zn and Cd 1.6 to 3.2 eV too high.", "Energies are from the valence-band top, and states are counted down to −12 eV, or −17 for Cd 4d and As 4s. A shell may have gaps between its marks, so its centre is a mean and needn't be a level. Weight in a distant band can pull a mark far out, and the centre too.", "The U lowers the filled states of the shell that it acts on and raises the empty ones, so these figures depend on its size.", "The shares of the highest filled and the lowest empty state are means over any states that are degenerate with them. Those within 0.3 eV can differ, since a flatter band nearby can outweigh that state.", "The rest of the states lies in shells that aren't named, such as most elements' outer s, or in no orbital, as between the atoms. At the lowest empty state it is so large that the named shells are a poor description. Most metals' empty p shells aren't projected on, so their neighbours' counts and shares take in part of that weight.", "The remaining notes are on the crystal's structure and ground state.", "In our tests on ten oxides and oxychlorides of divalent Cu, the gap in r²SCAN with a U missed measured ones by 0.4 eV on average, and was from 1.0 too narrow to 0.4 too wide.", "r²SCAN+U can choose the wrong magnetic order, or give one to a crystal that really has none."], "caution": "The crystal's structure or ground state is in some doubt; see the notes after the results.", "values": {"filled_shells": {"Cu 3d": {"electrons_per_atom": 9.2, "centre_eV": -3.28, "lower_mark_eV": -5.4, "upper_mark_eV": -1.5}, "Cd 4d": {"electrons_per_atom": 9.9, "centre_eV": -6.24, "lower_mark_eV": -6.8, "upper_mark_eV": -4.3}, "As 4s": {"electrons_per_atom": 0.5, "centre_eV": -8.64, "lower_mark_eV": -9.0, "upper_mark_eV": -6.2}, "As 4p": {"electrons_per_atom": 1.2, "centre_eV": -4.76, "lower_mark_eV": -6.7, "upper_mark_eV": -2.5}, "O 2p": {"electrons_per_atom": 5.1, "centre_eV": -2.66, "lower_mark_eV": -6.4, "upper_mark_eV": -0.7}}, "shares_within_0.3_eV_of_the_valence_band_top_percent": {"O 2p": 77, "Cu 3d": 16, "Cd 4d": 3, "the rest": 3}, "shares_within_0.3_eV_of_the_conduction_band_bottom_percent": {"Cu 3d": 64, "O 2p": 25, "As 4p": 1, "As 4s": 1, "the rest": 8}, "shares_of_the_highest_filled_state_percent": {"O 2p": 81, "Cu 3d": 13, "Cd 4d": 4, "the rest": 2}, "shares_of_the_lowest_empty_state_percent": {"Cu 3d": 21, "O 2p": 11, "As 4s": 7, "the rest": 60}}, "structure": {"cell": {"a": 4.938, "b": 5.743, "c": 6.988, "alpha": 72.07, "beta": 85.4, "gamma": 70.03}, "sites": [["Cu", "1a", 0, 0, 0], ["Cd", "2i", 0.2826, 0.2693, 0.3133], ["As", "2i", 0.378, 0.3202, 0.7857], ["O", "2i", 0.1976, 0.6311, 0.6655], ["O", "2i", 0.2292, 0.2089, 0.0092], ["O", "2i", 0.2876, 0.6837, 0.1636], ["O", "2i", 0.3804, 0.1257, 0.6463]], "relaxed_in": "r²SCAN+U (U = 3 eV on Cu)", "starting_structure": "a calculated one from the Open Quantum Materials Database"}, "ground_state": {"method": "r²SCAN+U", "program": "our DFT code", "energy_above_hull_meV_per_atom": 0, "magnetic_order": "antiferromagnetic"}, "notes_on_the_results": {"notes": ["The remaining notes are on the crystal's structure and ground state.", "The electrons with a U may settle in several states, and this is the lowest that a search found in this cell."]}, "run_times": {"this_property": ["Our DFT code, r²SCAN+U single point with density of states (26 atoms, 72 k-points, 576-point k-mesh for the density of states, spin-polarised): 4.3 min on 16 vCPUs (Intel Xeon)."]}}